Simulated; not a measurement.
{"formula": "MgFeSnO4", "space_group": "Imma", "property": "phonon spectrum", "method": {"name": "harmonic phonons by finite displacements in r²SCAN+U", "program": "Our DFT code for the forces and phonopy 4.13 for the interpolation, with our own scripts for the force constants and sums", "known_error": "In our tests of r²SCAN, 11 of 136 crystals with a measured structure had an imaginary mode, and in 7 crystals whose lowest mode was at 20i to 73i cm⁻¹, VASP's lay within 9 cm⁻¹ of it."}, "notes": ["The force constants are from frozen waves at 5 distinct wavevectors, on a superlattice that is at least 12 Å across.", "The LO–TO splitting is from Born charges and ε∞ found by perturbation theory in our DFT code with PBEsol+U, on the crystal as relaxed in PBEsol+U, with a U of 3.5 eV on Fe, so the longitudinal modes and the highest frequency are less sure than the rest.", "The optical frequencies at Γ are without the shift of the longitudinal modes.", "The zone's boundary is listed only where a wave doubles the cell.", "The dispersion's lines are in the reciprocal axes of the conventional cell, and run from Γ up to the wave that doubles the primitive cell. A point with * is interpolated, which is least sure for the lowest branches, and can make a real mode imaginary. At ζ = 0 the longitudinal modes have their shift for that direction.", "A negative frequency is an imaginary one.", "Wavevectors q are in the reciprocal axes of the conventional cell.", "The values leave out spin–orbit coupling.", "The remaining notes are on the crystal's structure and ground state.", "In our tests on oxides, the gap in r²SCAN with a U missed measured ones by 0.5 eV on average, and was about as often too wide as too narrow.", "r²SCAN+U can choose the wrong magnetic order, or give one to a crystal that really has none."], "caution": "Some of these results are doubtful; see the notes after them.", "values": {"has_imaginary_modes": true, "most_imaginary_frequency_cm-1": -273, "most_imaginary_at": "q = (0, 0, 1)", "highest_frequency_cm-1": 668, "optical_frequencies_at_gamma_cm-1": [-242, 118, 119, 122, 180, 183, 194, 207, 209, 215, 258, 266, 288, 301, 328, 330, 333, 346, 357, 373, 374, 375, 377, 381, 412, 452, 470, 470, 484, 500, 507, 509, 526, 538, 567, 579, 599, 615, 632], "highest_longitudinal_frequency_at_gamma_cm-1": 668, "frequencies_at_zone_boundary_cm-1": {"q = (0, 0, 1)": [-273, -63, 105, 110, 146, 153, 158, 160, 176, 186, 193, 225, 254, 264, 274, 280, 286, 307, 316, 316, 325, 361, 367, 374, 386, 406, 428, 437, 475, 486, 488, 490, 503, 518, 524, 536, 567, 588, 596, 606, 607, 655], "q = (0, 1/2, 1/2)": [-257, 89, 94, 115, 118, 123, 161, 186, 193, 193, 206, 229, 258, 260, 287, 289, 295, 296, 313, 324, 324, 339, 361, 392, 414, 417, 426, 427, 468, 477, 479, 481, 508, 515, 522, 528, 550, 568, 610, 623, 628, 650], "q = (1/2, 0, 1/2)": [-126, 79, 87, 111, 128, 135, 158, 166, 180, 205, 211, 215, 246, 252, 268, 288, 306, 311, 315, 317, 332, 362, 367, 384, 388, 399, 403, 436, 460, 465, 485, 500, 504, 508, 528, 538, 559, 574, 589, 590, 644, 650], "q = (1/2, 1/2, 0)": [82, 82, 112, 112, 138, 138, 161, 161, 194, 194, 214, 214, 262, 262, 284, 284, 298, 298, 323, 323, 347, 347, 363, 363, 405, 405, 442, 442, 451, 451, 496, 496, 517, 517, 546, 546, 562, 562, 598, 598, 629, 629]}, "dispersion_cm-1": {"(ζ, 0, 0)": {"ζ = 0": [-242, 0, 0, 0, 118, 119, 122, 180, 183, 194, 207, 209, 217, 258, 266, 288, 328, 330, 333, 346, 357, 372, 374, 375, 377, 381, 397, 412, 452, 470, 470, 484, 500, 507, 509, 538, 567, 579, 599, 615, 631, 632], "ζ = 1/2*": [-104, -46, 98, 126, 129, 137, 157, 158, 170, 203, 218, 221, 238, 245, 274, 294, 304, 305, 314, 317, 349, 356, 382, 386, 388, 389, 393, 442, 444, 475, 477, 504, 507, 514, 528, 534, 566, 571, 591, 608, 625, 647], "ζ = 1": [-273, -63, 105, 110, 146, 153, 158, 160, 176, 186, 193, 225, 254, 264, 274, 280, 286, 307, 316, 316, 325, 361, 367, 374, 386, 406, 428, 437, 475, 486, 488, 490, 503, 518, 524, 536, 567, 588, 596, 606, 607, 655]}, "(0, ζ, 0)": {"ζ = 0": [-242, 0, 0, 0, 118, 119, 122, 180, 183, 194, 207, 209, 215, 258, 266, 288, 301, 328, 330, 333, 353, 357, 373, 374, 375, 377, 381, 452, 470, 470, 484, 500, 507, 509, 526, 538, 560, 567, 599, 615, 632, 636], "ζ = 1/2*": [-256, 89, 105, 115, 123, 128, 170, 181, 182, 185, 222, 222, 259, 261, 277, 289, 294, 307, 310, 322, 333, 344, 363, 377, 399, 404, 433, 445, 449, 477, 484, 490, 509, 513, 517, 529, 569, 584, 606, 619, 630, 632], "ζ = 1": [-273, -63, 105, 110, 146, 153, 158, 160, 176, 186, 193, 225, 254, 264, 274, 280, 286, 307, 316, 316, 325, 361, 367, 374, 386, 406, 428, 437, 475, 486, 488, 490, 503, 518, 524, 536, 567, 588, 596, 606, 607, 655]}, "(0, 0, ζ)": {"ζ = 0": [-242, 0, 0, 0, 118, 119, 122, 180, 183, 194, 207, 209, 215, 258, 266, 288, 301, 328, 333, 340, 346, 357, 373, 375, 377, 381, 412, 452, 452, 470, 470, 486, 500, 507, 509, 526, 538, 579, 599, 606, 632, 668], "ζ = 1/2*": [-261, 23, 63, 110, 118, 128, 140, 165, 174, 186, 201, 218, 228, 260, 276, 293, 300, 322, 324, 331, 333, 353, 371, 373, 383, 393, 414, 448, 470, 478, 485, 493, 493, 507, 521, 524, 552, 573, 598, 605, 632, 662], "ζ = 1": [-273, -63, 105, 110, 146, 153, 158, 160, 176, 186, 193, 225, 254, 264, 274, 280, 286, 307, 316, 316, 325, 361, 367, 374, 386, 406, 428, 437, 475, 486, 488, 490, 503, 518, 524, 536, 567, 588, 596, 606, 607, 655]}}, "density_of_states": {"bin_width_cm-1": 40, "percent_of_modes": [0, 2, 5, 8, 6, 6, 6, 10, 7, 8, 5, 6, 10, 6, 5, 6, 2], "percent_imaginary": 2.5}, "mean_frequency_cm-1": null, "zero_point_energy_meV_per_atom": null, "vibrational_entropy_J_per_K_mol_atoms": null, "isochoric_heat_capacity_J_per_K_mol_atoms": null}, "structure": {"cell": {"a": 6.016, "b": 6.254, "c": 8.827}, "sites": [["Mg", "4e", 0, 0.25, 0.6385], ["Fe", "4c", 0.25, 0.25, 0.25], ["Sn", "4a", 0, 0, 0], ["O", "8h", 0, 0.011, 0.2311], ["O", "8i", 0.2334, 0.25, 0.9997]], "relaxed_in": "r²SCAN+U (U = 2.5 eV on Fe)", "starting_structure": "a calculated one from the Alexandria database"}, "ground_state": {"method": "r²SCAN+U", "program": "our DFT code", "energy_above_hull_meV_per_atom": 20, "magnetic_order": "antiferromagnetic"}, "notes_on_the_results": {"notes": ["There are imaginary modes at 4 of the 5 wavevectors that were calculated. The lowest calculated mode is 273i cm⁻¹ at the zone-boundary point q = (0, 0, 1). It has 99% of its kinetic energy on O, and moves the atoms mostly along a. O moves furthest. So the crystal, as calculated, would distort at 0 K.", "The sums over the modes don't count as values, since they need every mode to be real. With every imaginary mode, which is 2.5% of all, taken as a real one of the same size, the sums over the zone give a mean frequency of 353 cm⁻¹, a zero-point energy of 65.7 meV per atom, and at 298 K an entropy of 18.4 and a heat capacity of 19.3 J/(K·mol of atoms).", "The forces are those of its calculated antiferromagnetic order at 0 K.", "The remaining notes are on the crystal's structure and ground state.", "The lowest calculated mixture of competing phases rests on the fitted energy of Fe, with which that metal's compounds are usually off by 0.1 eV for each of its atoms, and seldom by over 0.3. Alloys and other metal-rich compounds of Fe are left out in r²SCAN+U, and one of them might lower the mixture."]}, "run_times": {"this_property": ["Our DFT code, r²SCAN+U single point, 65 runs (spin-polarised): from 26 s (28 atoms, 96 k-points) to 4.0 min (56 atoms, 48 k-points) on 16 vCPUs (AMD EPYC), summing to 2.3 h.", "Our DFT code, PBEsol+U single point, 2 runs (28 atoms, 36 k-points, spin-polarised): 16 to 19 s each on 4 vCPUs (AMD EPYC).", "Our DFT code, PBEsol+U single point, 2 runs (28 atoms, spin-polarised): 14 s (120 k-points) and 24 s (192 k-points) on 16 vCPUs (AMD EPYC).", "Our DFT code, PBEsol+U search for the lowest filling of the orbitals (28 atoms, 8 k-points, spin-polarised, light settings): 58 s on 4 vCPUs (AMD EPYC).", "Our DFT code, PBEsol+U relaxation (28 atoms, 72 k-points, spin-polarised, 5 steps): 20 s on 16 vCPUs (AMD EPYC).", "Our DFT code, PBEsol+U single point with band energies, 2 runs (28 atoms, 120 k-points, spin-polarised): 15 s (bands at 15 k-points) and 41 s (bands at 103 k-points) on 16 vCPUs (AMD EPYC).", "Our DFT code, PBEsol+U DFPT permittivity and Born charges with their ground state (28 atoms, 72 k-points, further k-points of its own for the field's response, spin-polarised): 3.1 min on 16 vCPUs (AMD EPYC).", "phonopy, phonon spectrum and thermal properties from given force constants (14 atoms): 5 s on 4 vCPUs (AMD EPYC).", "phonopy, phonon density of states from given force constants (14 atoms): 5 s on 4 vCPUs (AMD EPYC).", "phonopy, phonon dispersion from given force constants (14 atoms): 1 s on 4 vCPUs (AMD EPYC).", "Together these used 39 vCPU-hours."]}}